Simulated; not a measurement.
{"formula": "KMoCl6", "space_group": "Cm", "property": "electric field gradients and quadrupole couplings", "method": {"name": "r²SCAN+U+rVV10 (U = 2.7 eV on Mo)", "program": "dft", "known_error": "In our tests on 74 crystals, none a known magnet or with a U, 83 quadrupole couplings lay typically 10% from the measured ones, but small ones can be far off, and in four salts with nearly degenerate d orbitals Fe's Mössbauer splittings were mostly 1.6 to 3 times too large."}, "notes": ["The gradients are for atoms at rest. Vzz is the tensor's principal value of largest size. A coupling is the size of eQVzz/h, for the isotope's tabulated quadrupole moment Q (Stone, IAEA, INDC(NDS)-0833, 2021). A site's number counts its element's sites in the structure's order.", "The gradients are those of the magnetic state, whose order, uneven filling of the orbitals or slight distortion can give a site a gradient or an asymmetry that the structure's symmetry forbids. Where it makes a site's atoms differ, the largest is given. An NQR line leaves out the hyperfine field of that order, which would split it.", "The remaining notes are on the crystal's structure and ground state.", "r²SCAN+U+rVV10 can choose the wrong magnetic order, or give one to a crystal that really has none.", "With a U, an order of the d orbitals can distort a crystal far more than it really does."], "caution": "Some of these results are doubtful; see the notes after them.", "values": {"sites": {"K": {"Vzz_1e21_V_per_m2": 0.35, "asymmetry": 0.94, "isotope": "39K", "quadrupole_coupling_size_MHz": 0.504, "highest_NQR_line_MHz": 0.286}, "Mo": {"Vzz_1e21_V_per_m2": 10.9, "asymmetry": 0.04, "isotope": "95Mo", "quadrupole_coupling_size_MHz": 5.79, "highest_NQR_line_MHz": 1.74}, "Cl1": {"Vzz_1e21_V_per_m2": 8.77, "asymmetry": 0.23, "Vzz_axis": "towards a neighbouring Mo", "isotope": "35Cl", "quadrupole_coupling_size_MHz": 17.3, "highest_NQR_line_MHz": 8.73}, "Cl2": {"Vzz_1e21_V_per_m2": 8.5, "asymmetry": 0.18, "Vzz_axis": "towards a neighbouring Mo", "isotope": "35Cl", "quadrupole_coupling_size_MHz": 16.8, "highest_NQR_line_MHz": 8.44}, "Cl3": {"Vzz_1e21_V_per_m2": 12.3, "asymmetry": 0.54, "Vzz_axis": "towards a neighbouring Mo", "isotope": "35Cl", "quadrupole_coupling_size_MHz": 24.3, "highest_NQR_line_MHz": 12.7}, "Cl4": {"Vzz_1e21_V_per_m2": 12.4, "asymmetry": 0.55, "Vzz_axis": "towards a neighbouring Mo", "isotope": "35Cl", "quadrupole_coupling_size_MHz": 24.5, "highest_NQR_line_MHz": 12.8}}}, "structure": {"cell": {"a": 10.923, "b": 7.31, "c": 7.65, "beta": 132.63}, "sites": [["K", "2a", 0, 0, 0], ["Mo", "2a", 0.2377, 0, 0.7137], ["Cl", "2a", 0.5211, 0, 0.0271], ["Cl", "2a", 0.9553, 0, 0.4022], ["Cl", "4b", 0.2114, 0.2292, 0.9049], ["Cl", "4b", 0.2658, 0.2283, 0.524]], "relaxed_in": "r²SCAN+U+rVV10 (U = 2.7 eV on Mo)", "starting_structure": "a calculated one, made by putting other elements into a structure from the Materials Project or the Crystallography Open Database and relaxing it with the learned potential PET-OMat"}, "ground_state": {"method": "r²SCAN+U+rVV10", "program": "dft", "energy_above_hull_meV_per_atom": 30, "magnetic_order": "antiferromagnetic"}, "notes_on_the_results": {"notes": ["By Löwdin's projections, Cl1's p orbital along the axis of Vzz holds 1.66 electrons, and the two across it 1.81 each on average; Cl3's p orbital along the axis of Vzz holds 1.66 electrons, and the two across it 1.88 each on average; Cl4's p orbital along the axis of Vzz holds 1.66 electrons, and the two across it 1.88 each on average. These counts move charge from anions to cations, so they compare only between sites with like neighbours, and to about 0.03 electron. In our tests such counts followed large changes of a gradient, but not always those of about 10%.", "Where the asymmetry is near 1, Vzz's sign and axis say little.", "The remaining notes are on the crystal's structure and ground state.", "The crystal's relaxation began in space group F-43m with 8 atoms in the primitive cell, and didn't keep that symmetry.", "Another structure of this formula, one built by analogy with a form of KMoBr₆, in space group C2/c, lies 15 meV per atom below the crystal.", "The electrons with a U may settle in several states, and this is the lowest that a search found in this cell.", "The gap in r²SCAN+U+rVV10 may be too narrow, but a U on Mo or W can also open a gap in a crystal that is really a metal."]}, "run_times": {"this_property": ["r²SCAN+U+rVV10 single point with electric field gradients (16 atoms, 96 k-points, spin-polarised): 45 s on 16 vCPUs (AMD EPYC).", "r²SCAN+U+rVV10 single point (16 atoms, 96 k-points, spin-polarised): 61 s on 16 vCPUs (AMD EPYC).", "Together these used 28 vCPU-minutes."]}}